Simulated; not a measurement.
{"formula": "K2AlF5·H2O", "space_group": "Cmcm", "property": "phonon spectrum", "method": {"name": "harmonic phonons by finite displacements in r²SCAN", "program": "The DFT code for the forces and phonopy 4.13 for the interpolation, with our own scripts for the force constants and sums", "known_error": "In our tests of r²SCAN on insulators without moments, the highest optical frequency at Γ, without any longitudinal shift, was typically 1.3% from the measured one (91 crystals) and the entropy at 298 K 1.2% (62), with nine in ten within about 6 and 4%, but one soft polar mode was 30% too low."}, "notes": ["The force constants are from frozen waves at 6 distinct wavevectors, on a superlattice that is at least 12 Å across.", "The LO–TO splitting is from Born charges and ε∞ found by perturbation theory with r²SCAN.", "The optical frequencies at Γ are without the shift of the longitudinal modes.", "The sums over the modes are given whether or not the crystal survives to each temperature, and leave out anharmonicity and thermal expansion.", "An instability between the calculated wavevectors could be missed, as could a weak one to a uniform strain.", "The Debye temperature is that of a Debye spectrum with the same mean frequency, and can lie far from the usual one, which rests on the sound waves.", "Wavevectors q are in the reciprocal axes of the conventional cell.", "The remaining notes are on the crystal's structure and ground state.", "The gap in r²SCAN is typically 20 to 30% too narrow, by our tests."], "caution": "Some of these results are doubtful; see the notes after them.", "structure": {"cell": {"a": 9.045, "b": 7.992, "c": 7.489}, "sites": [["K", "8g", 0.2161, 0.2809, 0.25], ["Al", "4a", 0, 0, 0], ["O", "4c", 0, 0.5315, 0.25], ["H", "8f", 0, 0.3938, 0.6474], ["F", "4c", 0, 0.0016, 0.25], ["F", "8e", 0.1967, 0, 0], ["F", "8f", 0, 0.2238, 0.5]], "relaxed_in": "r²SCAN", "starting_structure": "a measured one from the Crystallography Open Database"}, "values": {"has_imaginary_modes": null, "highest_frequency_cm-1": 3639, "optical_frequencies_at_gamma_cm-1": [25, 55, 56, 76, 89, 93, 98, 100, 101, 124, 135, 135, 139, 140, 140, 142, 147, 152, 158, 159, 169, 192, 198, 216, 228, 230, 233, 237, 245, 251, 272, 324, 330, 335, 338, 345, 351, 365, 384, 399, 405, 412, 419, 456, 523, 536, 538, 572, 591, 627, 629, 636, 644, 686, 713, 732, 735, 1655, 1698, 3573, 3585, 3618, 3621], "highest_longitudinal_frequency_at_gamma_cm-1": 3639, "frequencies_at_zone_boundary_cm-1": {"q = (1, 0, 0)": [9, 40, 63, 73, 73, 79, 88, 89, 106, 110, 113, 116, 119, 125, 129, 130, 134, 134, 141, 150, 154, 160, 163, 178, 195, 198, 220, 230, 237, 239, 239, 245, 250, 269, 324, 327, 331, 343, 345, 348, 367, 392, 409, 411, 418, 451, 456, 523, 524, 536, 575, 590, 628, 637, 640, 647, 685, 708, 741, 770, 1655, 1702, 3575, 3583, 3618, 3618], "q = (0, 0, 1/2)": [22, 22, 68, 68, 80, 80, 89, 89, 93, 93, 115, 115, 121, 121, 124, 124, 135, 135, 142, 142, 160, 160, 178, 178, 183, 183, 211, 211, 226, 226, 248, 248, 291, 291, 305, 305, 342, 342, 372, 372, 386, 386, 409, 409, 448, 448, 472, 472, 533, 533, 602, 602, 633, 633, 640, 640, 700, 700, 733, 733, 1676, 1676, 3578, 3578, 3631, 3631], "q = (1/2, 1/2, 1/2)": [40, 40, 53, 53, 81, 81, 83, 83, 102, 102, 115, 115, 125, 125, 133, 133, 143, 143, 150, 150, 162, 162, 166, 166, 183, 183, 208, 208, 221, 221, 252, 252, 292, 292, 305, 305, 337, 337, 375, 375, 393, 393, 410, 410, 440, 440, 452, 452, 529, 529, 593, 593, 629, 629, 669, 669, 700, 700, 737, 737, 1677, 1677, 3578, 3578, 3624, 3624], "q = (1/2, 1/2, 0)": [43, 43, 54, 64, 67, 74, 81, 92, 99, 108, 115, 119, 119, 126, 127, 133, 138, 139, 141, 146, 148, 151, 173, 177, 189, 199, 218, 221, 222, 229, 237, 247, 266, 282, 324, 332, 333, 341, 346, 350, 367, 387, 398, 407, 413, 417, 475, 523, 528, 537, 570, 587, 621, 636, 652, 685, 691, 729, 731, 742, 1660, 1700, 3572, 3590, 3618, 3619], "q = (1, 0, 1/2)": [51, 51, 57, 57, 82, 82, 87, 87, 112, 112, 126, 126, 128, 128, 133, 133, 139, 139, 149, 149, 156, 156, 162, 162, 183, 183, 196, 196, 231, 231, 250, 250, 292, 292, 306, 306, 331, 331, 380, 380, 395, 395, 429, 429, 433, 433, 452, 452, 523, 523, 591, 591, 638, 638, 642, 642, 696, 696, 753, 753, 1677, 1677, 3578, 3578, 3621, 3621]}, "dispersion_cm-1": {"(ζ, 0, 0)": {"ζ = 0": [0, 0, 0, 25, 55, 56, 76, 89, 98, 100, 101, 101, 124, 135, 135, 140, 140, 142, 142, 147, 158, 159, 169, 192, 198, 202, 216, 230, 233, 234, 237, 245, 251, 272, 324, 330, 335, 338, 345, 351, 365, 391, 399, 405, 412, 419, 456, 523, 536, 538, 572, 591, 627, 629, 636, 686, 703, 713, 735, 774, 1655, 1698, 3573, 3585, 3618, 3621], "ζ = 1/2*": [26, 26, 43, 46, 71, 84, 84, 89, 99, 102, 105, 113, 119, 131, 131, 132, 133, 142, 144, 145, 155, 156, 168, 193, 195, 196, 218, 231, 231, 236, 241, 245, 250, 269, 324, 332, 333, 341, 346, 346, 366, 391, 406, 410, 413, 429, 456, 523, 529, 537, 568, 590, 628, 633, 651, 678, 685, 712, 731, 772, 1655, 1700, 3574, 3584, 3618, 3619], "ζ = 1": [9, 40, 63, 73, 73, 79, 88, 89, 106, 110, 113, 116, 119, 125, 129, 130, 134, 134, 141, 150, 154, 160, 163, 178, 195, 198, 220, 230, 237, 239, 239, 245, 250, 269, 324, 327, 331, 343, 345, 348, 367, 392, 409, 411, 418, 451, 456, 523, 524, 536, 575, 590, 628, 637, 640, 647, 685, 708, 741, 770, 1655, 1702, 3575, 3583, 3618, 3618]}, "(0, ζ, 0)": {"ζ = 0": [0, 0, 0, 25, 55, 56, 76, 89, 93, 98, 101, 106, 124, 135, 135, 139, 140, 142, 147, 152, 158, 159, 169, 178, 192, 205, 219, 228, 230, 233, 237, 248, 251, 278, 324, 330, 335, 338, 345, 351, 365, 384, 405, 407, 412, 419, 456, 523, 536, 538, 572, 591, 627, 636, 644, 686, 702, 713, 732, 735, 1666, 1698, 3573, 3599, 3618, 3621], "ζ = 1/2*": [15, 46, 53, 64, 69, 75, 81, 88, 101, 103, 113, 116, 121, 127, 128, 136, 137, 140, 142, 146, 151, 156, 160, 176, 198, 198, 216, 223, 225, 229, 237, 248, 265, 284, 324, 330, 333, 341, 345, 347, 367, 389, 398, 407, 416, 425, 475, 523, 529, 536, 576, 587, 622, 636, 646, 681, 685, 711, 738, 750, 1661, 1700, 3572, 3594, 3618, 3619], "ζ = 1": [9, 40, 63, 73, 73, 79, 88, 89, 106, 110, 113, 116, 119, 125, 129, 130, 134, 134, 141, 150, 154, 160, 163, 178, 195, 198, 220, 230, 237, 239, 239, 245, 250, 269, 324, 327, 331, 343, 345, 348, 367, 392, 409, 411, 418, 451, 456, 523, 524, 536, 575, 590, 628, 637, 640, 647, 685, 708, 741, 770, 1655, 1702, 3575, 3583, 3618, 3618]}, "(0, 0, ζ)": {"ζ = 0": [0, 0, 0, 25, 55, 56, 76, 89, 93, 98, 100, 101, 135, 135, 137, 139, 140, 140, 142, 152, 158, 159, 161, 169, 196, 198, 216, 228, 230, 233, 237, 245, 251, 272, 330, 335, 338, 345, 351, 363, 384, 399, 405, 405, 412, 419, 476, 536, 538, 572, 575, 591, 629, 631, 636, 644, 686, 713, 732, 735, 1655, 1698, 3573, 3585, 3621, 3639], "ζ = 1/4*": [14, 25, 36, 59, 67, 75, 78, 89, 92, 93, 99, 107, 125, 128, 133, 134, 139, 142, 148, 148, 152, 166, 168, 168, 190, 203, 204, 212, 227, 232, 236, 263, 264, 278, 316, 327, 337, 346, 359, 373, 381, 395, 406, 411, 420, 430, 479, 509, 523, 562, 589, 598, 632, 632, 637, 643, 690, 709, 732, 734, 1661, 1692, 3574, 3583, 3624, 3637], "ζ = 1/2": [22, 22, 68, 68, 80, 80, 89, 89, 93, 93, 115, 115, 121, 121, 124, 124, 135, 135, 142, 142, 160, 160, 178, 178, 183, 183, 211, 211, 226, 226, 248, 248, 291, 291, 305, 305, 342, 342, 372, 372, 386, 386, 409, 409, 448, 448, 472, 472, 533, 533, 602, 602, 633, 633, 640, 640, 700, 700, 733, 733, 1676, 1676, 3578, 3578, 3631, 3631]}}, "density_of_states": {"bin_width_cm-1": 200, "percent_of_modes": [39, 24, 15, 12, 0, 0, 0, 0, 3, 0, 0, 0, 0, 0, 0, 0, 0, 3, 3]}, "mean_frequency_cm-1": 544, "mean_frequency_by_element_cm-1": {"K": 124, "Al": 460, "O": 346, "H": 1718, "F": 298}, "debye_temperature_of_the_mean_frequency_K": 1043, "widest_gap_cm-1": 1870, "branch_groups": [{"branches": 52, "range_cm-1": [0, 602], "kinetic_energy_percent": {"F": 55, "K": 23, "O": 11}}, {"branches": 8, "range_cm-1": [621, 774], "kinetic_energy_percent": {"H": 49, "Al": 30, "F": 19}}, {"branches": 2, "range_cm-1": [1655, 1702], "kinetic_energy_percent": {"H": 93}}, {"branches": 2, "range_cm-1": [3572, 3599], "kinetic_energy_percent": {"H": 96}}, {"branches": 2, "range_cm-1": [3618, 3639], "kinetic_energy_percent": {"H": 93}}], "zero_point_energy_meV_per_atom": 101.1, "vibrational_free_energy_meV_per_atom": {"50 K": 101, "100 K": 98, "200 K": 86, "298 K": 66, "600 K": -30, "1000 K": -208}, "vibrational_entropy_J_per_K_mol_atoms": {"50 K": 2.6, "100 K": 7.4, "200 K": 16.1, "298 K": 22.9, "600 K": 37.0, "1000 K": 48.4}, "isochoric_heat_capacity_J_per_K_mol_atoms": {"50 K": 4.6, "100 K": 9.6, "200 K": 15.4, "298 K": 18.4, "600 K": 21.6, "1000 K": 22.9}, "isochoric_specific_heat_at_298_K_J_per_g_K": 0.927, "mean_on_site_force_constant_N_per_m": {"K": 42, "Al": 402, "O": 561, "H": 281, "F": 131}, "rms_displacement_along_one_axis_at_298_K_Å": null, "rms_displacement_along_one_axis_at_0_K_Å": null, "rms_displacement_by_axis_at_298_K_Å": null}, "ground_state": {"method": "r²SCAN", "program": "dft", "energy_above_hull_meV_per_atom": 0, "magnetic_order": "none"}, "notes_on_the_results": {"notes": ["No mode is imaginary at the wavevectors that were calculated. Between them the interpolation dips to 8i cm⁻¹ in a few modes, which is probably its own error. Calculated directly at q = (1/4, 0, 0), where it gave 6i, the lowest mode is 13 cm⁻¹.", "The mode of 9 cm⁻¹ at the zone-boundary point q = (1, 0, 0) is within the calculation's noise of zero, and so might be imaginary.", "The zone's boundary is listed only where a wave doubles the cell. The softest mode there has 75% of its kinetic energy on F and 15% on K. F moves furthest.", "The displacements are unsettled and may be far off, and the sums at 50 to 200 K are less sure than the rest, since they rest on the longest waves, which the interpolation makes too soft.", "The dispersion's lines are in the reciprocal axes of the conventional cell, and run from Γ up to the wave that doubles the primitive cell. A point with * is interpolated, which is least sure for the lowest branches, and can make a real mode imaginary. At ζ = 0 the longitudinal modes have their shift for that direction. Here the interpolation may well make the lowest modes too soft."]}, "run_times": {"this_property": ["r²SCAN single point, 2 runs (22 atoms): 24 s (72 k-points) and 26 s (4×4×4 k-mesh) on 4 vCPUs (AMD EPYC).", "r²SCAN single point, 103 runs: from 8 s (22 atoms, 4×4×4 k-mesh) to 2.3 min (176 atoms, 9 k-points) on 16 vCPUs, summing to 42 min.", "r²SCAN DFPT permittivity and Born charges with their ground state (22 atoms, 36 k-points, further k-points of its own for the field's response): 14 s on 16 vCPUs (AMD EPYC).", "phonopy, phonon spectrum and thermal properties from given force constants (22 atoms): 5 s on 4 vCPUs (AMD EPYC).", "phonopy, phonon density of states from given force constants (22 atoms): 3 s on 4 vCPUs (AMD EPYC).", "phonopy, phonon dispersion from given force constants (22 atoms): 2 s on 4 vCPUs (AMD EPYC).", "Together these used 11 vCPU-hours."]}}